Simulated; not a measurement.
{"formula": "MnNi", "space_group": "Pm-3m", "property": "surface energy and work function", "of": {"face": "(1 1 1)", "terminations": ["Ni, with Mn at 0.84 Å beneath it as cut", "Mn, with Ni at 0.84 Å beneath it as cut"]}, "method": {"name": "r²SCAN on a slab", "program": "dft", "known_error": "In our r²SCAN tests on four faces of Fe and Ni, work functions were 0.25 to 1.0 eV too low, and Fe's mean surface energy matched measurement; other magnets' are untested."}, "notes": ["The slab was started in the crystal's magnetic order, and no other was tried at the face.", "The surface stress is rough: in our test on one face of a metal, it went from 0.8 to 1.9 N/m with the mesh and the thickness.", "The moments are sizes, for each element's outermost atoms, however deep those lie. Each is within a sphere whose radius is about 0.4 of its atom's shortest bond, so a change in that bond at the face changes the value by that alone.", "The cut breaks 40.6 Mn–Ni (2.53 Å), 20.3 Mn–Mn (2.92 Å) and 20.3 Ni–Ni (2.92 Å) bonds per nm², for the two new faces together.", "The slab's two sides differ, so its energy and stress are their means, and any pair of numbers is in the order of the terminations.", "The slab is bare and stoichiometric. A learned potential (PET-OMat) chose its cut and starting positions, from which r²SCAN relaxed it, with its middle held. A reconstruction may have been missed, and no other thickness was tried.", "The remaining notes are on the crystal's structure and ground state.", "r²SCAN can give a metal moments that are too large, or that the real one lacks, and can choose the wrong order.", "r²SCAN's large moments on Mn made several metals' volumes over 5% too large in our tests."], "structure": {"cell": {"a": 2.921}, "sites": [["Mn", "1a", 0, 0, 0], ["Ni", "1b", 0.5, 0.5, 0.5]], "relaxed_in": "r²SCAN", "starting_structure": "a calculated one from the Materials Project", "slab": {"atoms": 14, "thickness_A": 11.8, "surface_cell": {"a": 4.13, "b": 4.13, "gamma": 60.0}}}, "values": {"mean_surface_energy_J_per_m2": 2.28, "work_function_eV": [4.25, 3.88], "mean_tensile_surface_stress_averaged_over_directions_N_per_m": 2.4, "outer_atoms_move_out_from_slab_middle_A": [{"Ni": -0.23}, {"Mn": -0.05}], "moment_within_spheres_of_topmost_atoms_μB": [{"Ni": 0.82, "Mn": 3.78}, {"Ni": 0.68, "Mn": 4.04}], "their_moment_within_spheres_in_the_crystal_μB": [{"Ni": 1.02, "Mn": 3.78}, {"Ni": 1.02, "Mn": 3.78}]}, "ground_state": {"method": "r²SCAN", "program": "dft", "energy_above_hull_meV_per_atom": 0, "magnetic_order": "ferromagnetic"}, "notes_on_the_results": {"notes": ["Another cut of this face gives 2.28 J/m²."]}, "run_times": {"this_property": ["The learned potential PET-OMat, first guess at the structure, which DFT may not use (2 atoms): 7 s on 4 vCPUs (Intel Xeon).", "The learned potential PET-OMat, screening and relaxations of candidate slabs, 3 runs (at most 96 atoms): from 18 s to 31 s (both of those: 1 face) on 16 vCPUs, summing to 74 s.", "r²SCAN relaxation in a fixed cell, 4 runs (spin-polarised, cell with vacuum): from 51 s (10 atoms, 169 k-points, 3 steps) to 5.2 min (28 atoms, 54 k-points, 4 steps) on 16 vCPUs (AMD EPYC), summing to 9.1 min.", "r²SCAN single point, 4 runs (spin-polarised, cell with vacuum): from 46 s (10 atoms, 361 k-points) to 9.5 min (28 atoms, 112 k-points) on 16 vCPUs, summing to 14 min.", "r²SCAN single point, 4 runs (spin-polarised): from 17 s (2 atoms, 8,303 k-points) to 4.4 min (4 atoms, 4,368 k-points) on 4 vCPUs (AMD EPYC), summing to 6.3 min.", "Together these used 6.9 vCPU-hours.", "These runs were for 4 cuts of its faces together."]}}